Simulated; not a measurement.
{"formula": "V3W2Cr", "space_group": "Cmmm", "property": "orbital make-up of the electronic states", "method": {"name": "r²SCAN, with Löwdin's projections of the states", "program": "our DFT code", "known_error": "In our tests on 61 crystals, our DFT code and VASP agreed within 0.05 eV on a centre and 1 point on a share nine times in ten, but another choice of orbitals often changes a share by 10 to 60% of itself, and typically moves a centre by 0.1 eV, or by 0.3 for an early metal's d and 0.7 for a metal's p."}, "notes": ["Our DFT code projects the states on free atoms' orbitals, made orthogonal by Löwdin's method, and our own script averages over energy, so counts and shares are approximate.", "A shell's centre is the mean energy of the middle 80% of its filled states, over all its element's atoms, and its marks are the means around their 10% and 90% points. Its count includes its share of the bonds, so a formally empty shell has one too.", "Energies are from the Fermi level, and states are counted down to −17 eV. A shell may have gaps between its marks, so its centre is a mean and needn't be a level. Weight in a distant band can pull a mark far out, and the centre too.", "Densities of states are of both spins, and are converged to about 5%, except beside narrow peaks and in dips. Those at the Fermi level are averaged over about 0.1 eV, so beside a steep edge they take in its tail.", "The rest of the states lies in shells that aren't named, such as most elements' outer s, or in no orbital, as between the atoms. Most metals' empty p shells aren't projected on, so their neighbours' counts and shares take in part of that weight.", "These states are calculated without spin–orbit coupling, which would split W 5d.", "The remaining notes are on the crystal's structure and ground state.", "r²SCAN puts the magnetic metals Cr, Fe and Co too low in energy beside many of their compounds, so one that has been made can seem unstable, most of all where that element is among its competing phases.", "r²SCAN can give a metal moments that are too large, or that the real one lacks, and can choose the wrong order."], "structure": {"cell": {"a": 4.286, "b": 12.898, "c": 3.03}, "sites": [["V", "2a", 0, 0, 0], ["V", "4i", 0, 0.3355, 0], ["W", "4j", 0, 0.1654, 0.5], ["Cr", "2c", 0.5, 0, 0.5]], "relaxed_in": "r²SCAN", "starting_structure": "a calculated one from the Alexandria database"}, "values": {"filled_shells": {"V 3d": {"electrons_per_atom": 3.9, "centre_eV": -1.64, "lower_mark_eV": -3.6, "upper_mark_eV": -0.4}, "W 5d": {"electrons_per_atom": 5.1, "centre_eV": -2.25, "lower_mark_eV": -4.0, "upper_mark_eV": -0.6}, "Cr 3d": {"electrons_per_atom": 5.1, "centre_eV": -1.68, "lower_mark_eV": -3.3, "upper_mark_eV": -0.5}}, "states_at_the_fermi_level_per_eV_per_atom": 0.78, "mean_states_per_eV_per_atom_in_ranges_from_the_fermi_level": {"−1.5 to 0 eV": 1.43, "−0.3 to 0 eV": 0.94, "0 to 0.3 eV": 0.64, "0 to 1.5 eV": 0.61}, "shares_at_the_fermi_level_percent": {"V 3d": 48, "W 5d": 18, "Cr 3d": 17, "the rest": 17}, "states_at_the_fermi_level_per_eV_per_atom_of_its_element": {"V 3d": 0.76, "W 5d": 0.43, "Cr 3d": 0.79}}, "ground_state": {"method": "r²SCAN", "program": "our DFT code", "energy_above_hull_meV_per_atom": 41, "magnetic_order": "antiferromagnetic"}, "notes_on_the_results": {"notes": ["Within 1.5 eV of the Fermi level the density of states, per eV and atom and averaged over about 0.1 eV, is highest (1.76) at −0.80 eV. It stays above half of that from −2.38 to −0.12 eV, which reaches beyond those 1.5 eV. Within 1.5 eV of the Fermi level it is lowest (0.38) at +0.60 eV."]}, "run_times": {"this_property": ["Our DFT code, r²SCAN single point with density of states (12 atoms, 288 k-points, 1,650-point k-mesh for the density of states, spin-polarised): 51 s on 16 vCPUs (AMD EPYC)."]}}